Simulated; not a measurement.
{"formula": "Li4Pu3ZrSe8", "space_group": "R-3m", "property": "magnetic ground state among collinear orders", "method": {"name": "r²SCAN", "program": "dft", "known_error": "On compounds of Ce, Yb and the actinides in our tests, it told rightly whether a magnet has a net moment or is an antiferromagnet in 29 of 41, and gave moments to 30 of 43 that have no magnetic order."}, "notes": ["The moments are spins alone, and a site's is that within a sphere whose radius is about 0.4 of its atom's shortest bond.", "A label such as Se1 counts that element's sites, in the structure's order.", "The values with spin–orbit coupling rest on a further run, with no atom moved and the spins started along c. All the others leave it out. A small change in an actinide's spin doesn't show that the coupling matters little.", "The polarisation is averaged over about 0.1 eV.", "A partly filled 5f shell has several states in r²SCAN, and a calculation can end in one that is up to 0.1 eV per atom above the lowest, with another gap and another ranking of the magnetic orders. In our tests, r²SCAN's volumes for metals with moments on plutonium ran from 6% too small to 10% too large.", "The moments on plutonium are the spins alone, without the orbital moment, which opposes the spin and is usually as large or larger. The real moments on plutonium, and their order, may be quite different, and in many such metals they vanish. With five 5f electrons plutonium's real moment is about 1 μB at most, and with six it is zero, so a larger spin here doesn't mean a larger real moment.", "r²SCAN can give a metal moments that are too large, or that the real one lacks, and can choose the wrong order."], "caution": "Some of these results are doubtful; see the notes after them.", "structure": {"cell": {"a": 8.173, "c": 19.452}, "sites": [["Li", "3a", 0, 0, 0], ["Li", "9e", 0.5, 0, 0], ["Pu", "9d", 0.5, 0, 0.5], ["Zr", "3b", 0, 0, 0.5], ["Se", "6c", 0, 0, 0.2537], ["Se", "18h", 0.1575, 0.8425, 0.5836]], "relaxed_in": "r²SCAN", "starting_structure": "a calculated one from the Alexandria database"}, "values": {"magnetic_order": "ferromagnetic", "kind_of_order_is_decided_in_this_method": true, "net_moment_μB_per_formula_unit": 16.0, "magnetisation_T": 0.5, "site_moments_μB": {"Pu": 4.92, "Zr": 0.28, "Se1": -0.08, "Se2": -0.04}, "spin_polarisation_at_fermi_level_percent": 100, "whole_band_gap_of_the_insulating_spin_eV": 2.24, "with_spin_orbit": {"sizes_of_spin_moments_μB": {"Pu": 4.72, "Zr": 0.32}, "net_spin_moment_μB_per_formula_unit": 15.55}, "without_it_on_the_same_k_points": {"sizes_of_spin_moments_μB": {"Pu": 4.92, "Zr": 0.28}, "net_spin_moment_μB_per_formula_unit": 16.0}, "list_of_orders": [{"order": "parallel spins", "energy_meV_per_magnetic_atom": 0}, {"order": "spins opposed in none of the Pu–Pu pairs at 4.09 Å and all at 6.90 Å", "energy_meV_per_magnetic_atom": 4.7}, {"order": "spins opposed in 2/3 of the Pu–Pu pairs at 4.09 Å and 2/3 at 6.90 Å", "energy_meV_per_magnetic_atom": 30}, {"order": "spins opposed in 2/3 of the Pu–Pu pairs at 4.09 Å and 1/3 at 6.90 Å", "energy_meV_per_magnetic_atom": 30}]}, "ground_state": {"method": "r²SCAN", "program": "dft", "energy_above_hull_meV_per_atom": 28}, "notes_on_the_results": {"notes": ["By their coarse meshes of k-points, the list's energies can be several meV off.", "This is the lowest state found from eight collinear starts. The list's distances and energies, per Pu, are from rougher runs with fewer k-points, on the structure relaxed from parallel spins. With the two compared states relaxed and with the full k-points, the best other state lies 5.1 meV per Pu higher. The list leaves out further states, from +32 up.", "It is a half-metal, with its gap in the minority spin. DFT can miss strong correlation in the 5f bands of plutonium, so the real states at the Fermi level may be quite different."]}}